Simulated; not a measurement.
{"property": "core-level binding energies and their shifts (XPS)", "surface": "Ru(0001), with a full layer of H in fcc hollows", "species": "Zr(NMe2)4 (tetrakis(dimethylamido)zirconium), adsorbed whole. Its Zr is near enough to the surface's Ru for a long or partial bond.", "structure_from": "r²SCAN+rVV10 in our DFT code relaxed it, after a search with a learned potential. It's the lowest structure found in which the adsorbate stays whole, but the search also met a lower product of a reaction. In that functional it lies at -1.28 eV from the clean slab and the free adsorbate.", "series": ["Core levels after adsorption of compounds of Zr on Ru(0001), with a full layer of H in fcc hollows, changing the ligands", "Core levels after adsorption of the compounds M(NMe2)4 on Ru(0001), with a full layer of H in fcc hollows, changing the central atom M", "Core levels after adsorption of Zr(NMe2)4 on Ru(0001), changing how the surface is ended"], "slab": "The slab was cut from the bulk crystal, with 4 atomic layers. The lowest 2 are held at the bulk's places. Here its cell has 64 Ru, 40 H, Zr, 8 C and 4 N in all, on 1.01 nm², which makes 0.99 of the added species per nm².", "definition": "A binding energy is the energy that takes one electron out of that atom's core shell, with the other electrons relaxed and the nuclei held, as in the main line of an X-ray photoelectron spectrum (XPS). It counts from the Fermi level. For a shift from a gas, the clean face's work function is added. A shift is this line less the other, so that a positive one is a higher binding energy. Its initial-state part is the change in the depth of the shell's Kohn–Sham level without a hole, and its final-state part is the rest, which is negative where the hole is better screened. Satellites, multiplets and vibrations are left out.", "method": "Plane-wave PAW DFT in VASP 6.6.1, in r²SCAN, RPBE and PBEsol, all on that one structure, with a cutoff of 450 eV, real-space projectors, Gaussian smearing of 0.15 eV, a shifted 3×3 mesh, and the Coulomb kernel cut off across the vacuum. The PAW files are Ru, H, Zr_sv, C and N_GW. Each energy is the difference of two self-consistent total energies, with and without the hole (ΔSCF). The hole is spherical and has no spin, and the rest of the core is frozen. The runs have no spin. The electron goes to the Fermi level. Our own classical correction, for a charge and its mirror image with the calculated dipole, takes out the repulsion of the hole's periodic images. Charges are Bader's, from critic2, and count the hole's own. They're only a rough guide to a shift, since a hole makes its atom's basin swell, and the border between two atoms of one element moves easily. So a species' gain of Bader electrons overstates what the hole draws from the slab, most of all where its atom is bonded to the surface. A bond here is a distance within about 0.4 Å of the sum of two covalent radii.", "scale": "The calculation gives only differences, so each functional is made to match one measured line of each element, which no shift depends on: Zr 3d5/2 at 178.8 eV from the Fermi level in zirconium (as given by the X-Ray Data Booklet); N 1s at 405.52 eV in NH3 gas (as given by Jana and Herbert, 2023); C 1s at 290.84 eV in CH4 gas (as given by Wang and Chong, 2025); Ru 3d5/2 at 280 eV from the Fermi level in ruthenium (as given by the X-Ray Data Booklet).", "known_errors": "Our lab check was on faces of metals, clean and with atoms or small molecules. r²SCAN missed 19 measured shifts of the substrate's own top atoms by 0.07 eV on average, or 20% of their mean size (RPBE by 0.06 eV and PBEsol by 0.06 eV), and by 0.1 at most, and had the right sign in 15 of the 15 of 0.2 eV or more. It missed 34 binding energies by 0.20 eV on average, or 0.05% (RPBE by 0.26 eV and PBEsol by 0.27 eV), and by 0.7 at most. In a change of those from one species or surface to another it missed by 0.29 eV, or 23% of the changes' mean size. That met our own marks. It had no case like this one, with such a species on this sort of substrate, so these values' errors may be larger. A transition metal's own line in a compound is less sure: r²SCAN missed 6 measured shifts of Ti, Cr, Fe and Co between gases by 0.45 eV on average, or 18% (HSE06 by 0.30 eV). The scale of Zr is set in a metallic crystal, and carries over to other materials less well. On such scales r²SCAN's binding energies of gases were off from measurements by -0.1 to +0.1 eV for Sn, -1.2 to -0.3 eV for Ti, -1.1 to -0.3 eV for Cr, +0.3 to +0.4 eV for Fe and +0.2 to +0.9 eV for Co (at most 0.3%), and no other element was tested. A distance between such a line and another element's has that error too, and shifts between like compounds should be surer. On the molecules by which we chose the PAW files, r²SCAN's shifts differed on average from those of all-electron PySCF, whose whole core relaxes, by 0.05 eV for Zr (2%; 4 molecules; 0.05 eV in the final-state part alone), 0.04 eV for N (1%; 8 molecules; 0.02 eV in the final-state part alone), 0.05 eV for C (1%; 10 molecules; 0.03 eV in the final-state part alone) and 0.34 eV for Ru (5%; 3 molecules; 0.07 eV in the final-state part alone). In tests on Al, Cu or Ru, a line moved by 0.02 eV on average and 0.07 at most with the holes twice as far apart, at the same coverage (6 holes, in PBEsol); by 0.01 eV on average and 0.02 at most with a finer k-mesh (6 holes, in PBEsol); by 0.04 eV on average and 0.14 at most with a cutoff of 600 eV and exact projectors (6 holes, in r²SCAN). At the top of a tall species the holes' distance moved one by 0.11 eV. No thicker slab of a metal was tested. No shift of a surface species from a free molecule was checked against measurements, and such a one also has the error of the face's vacuum level. The lines are for this coverage, and include the field of the species in the other cells. In three PBEsol tests outside metals, a quarter of the coverage moved a line by 0.14 to 0.37 eV, or 14 to 27% of the species' change to the vacuum level. A line also depends on its structure: bonds 0.02 Å shorter moved one molecule's Hf 4f by 0.22 eV.", "substrate": {"about": "Its own lines are of a hole in a supercell of 96 atoms of the bulk crystal, at the slab's calculated lattice. The scales' crystals have lattices of their own, so even a pure metal's line can differ a little from the one that sets its scale.", "binding_energy_eV": {"Ru 3d5/2": {"r²SCAN": 279.99, "RPBE": 280.0, "PBEsol": 279.99}}, "clean_face's_work_function_eV": {"r²SCAN": 5.0, "RPBE": 4.84, "PBEsol": 5.03}, "work_function_with_the_species_in_r²SCAN_eV": 4.1}, "lines": [{"line": "Zr 3d5/2", "atom": "Zr1", "which_is": "Zr in Zr(NMe2)4 (which has no bond to the surface), bonded to 4 N", "atoms_like_it_with_itself": 1, "bond_lengths_ang": {"N": [2.06, 2.07, 2.09, 2.1]}, "height_over_the_clean_face's_outermost_heavy_atom_ang": 3.6, "doubt": "The hole draws much of an electron from the slab, although its species has no bond to the surface. That state may be weak in a spectrum, whose main line would then lie higher.", "binding_energy_eV": {"r²SCAN": 180.08, "RPBE": 180.0, "PBEsol": 179.86}, "shifts": [{"from": "free Zr(NMe2)4's Zr bonded to 4 N", "eV": {"r²SCAN": -0.13, "RPBE": -0.19, "PBEsol": -0.04}, "initial-state_part_in_r²SCAN_eV": 1.47, "final-state_part_in_r²SCAN_eV": -1.6}], "in_r²SCAN": {"bader_charge_without_and_with_the_hole_e": [2.32, 2.21], "species'_gain_of_bader_electrons_with_the_hole": 0.56, "correction_for_the_hole's_images_already_included_eV": -0.09}}, {"line": "N 1s", "atom": "N2", "which_is": "N in Zr(NMe2)4 (which has no bond to the surface), bonded to 2 C and Zr", "atoms_like_it_with_itself": 1, "bond_lengths_ang": {"C": [1.44, 1.45], "Zr": [2.07]}, "height_over_the_clean_face's_outermost_heavy_atom_ang": 5.7, "doubt": "With a hole in every cell the work function is under 2 eV, so the species probably draws too many electrons. In one such test, putting the holes twice as far apart cut those by 30%, and the line by 0.11 eV. The hole draws much of an electron from the slab, although its species has no bond to the surface. That state may be weak in a spectrum, whose main line would then lie higher.", "binding_energy_eV": {"r²SCAN": 397.32, "RPBE": 397.42, "PBEsol": 397.57}, "shifts": [{"from": "free Zr(NMe2)4's N bonded to 2 C and Zr", "eV": {"r²SCAN": -0.52, "RPBE": -0.54, "PBEsol": -0.42}, "initial-state_part_in_r²SCAN_eV": 0.93, "final-state_part_in_r²SCAN_eV": -1.45}], "in_r²SCAN": {"bader_charge_without_and_with_the_hole_e": [-1.27, -1.19], "species'_gain_of_bader_electrons_with_the_hole": 0.49, "correction_for_the_hole's_images_already_included_eV": -0.36}}, {"line": "N 1s", "atom": "N3", "which_is": "N in Zr(NMe2)4 (which has no bond to the surface), bonded to 2 C and Zr", "atoms_like_it_with_itself": 3, "bond_lengths_ang": {"C": [1.44, 1.45], "Zr": [2.1]}, "height_over_the_clean_face's_outermost_heavy_atom_ang": 3.4, "doubt": "The hole draws much of an electron from the slab, although its species has no bond to the surface. That state may be weak in a spectrum, whose main line would then lie higher.", "binding_energy_eV": {"r²SCAN": 397.21, "RPBE": 397.29, "PBEsol": 397.46}, "shifts": [{"from": "free Zr(NMe2)4's N bonded to 2 C and Zr", "eV": {"r²SCAN": -0.63, "RPBE": -0.66, "PBEsol": -0.53}, "initial-state_part_in_r²SCAN_eV": 1.38, "final-state_part_in_r²SCAN_eV": -2.01}], "in_r²SCAN": {"bader_charge_without_and_with_the_hole_e": [-1.28, -1.21], "species'_gain_of_bader_electrons_with_the_hole": 0.46, "correction_for_the_hole's_images_already_included_eV": -0.07}}, {"line": "C 1s", "atom": "C4", "which_is": "C in Zr(NMe2)4 (which has no bond to the surface), bonded to 3 H and N", "atoms_like_it_with_itself": 8, "bond_lengths_ang": {"H": [1.09, 1.1, 1.1], "N": [1.44]}, "height_over_the_clean_face's_outermost_heavy_atom_ang": 3.5, "doubt": "The hole draws much of an electron from the slab, although its species has no bond to the surface. That state may be weak in a spectrum, whose main line would then lie higher.", "binding_energy_eV": {"r²SCAN": 285.05, "RPBE": 285.09, "PBEsol": 285.08}, "shifts": [{"from": "free Zr(NMe2)4's C bonded to 3 H and N (the mean of 8 such atoms, at 290.89 eV in r²SCAN, which lie from 290.81 to 290.98)", "eV": {"r²SCAN": -0.84, "RPBE": -0.89, "PBEsol": -0.76}, "initial-state_part_in_r²SCAN_eV": 0.97, "final-state_part_in_r²SCAN_eV": -1.81}], "in_r²SCAN": {"bader_charge_without_and_with_the_hole_e": [0.36, -0.76], "species'_gain_of_bader_electrons_with_the_hole": 0.44, "range_of_the_like_atoms'_initial-state_shifts_from_this_one_eV": [-0.2, 0.15], "correction_for_the_hole's_images_already_included_eV": -0.07}}], "agreement_of_the_functionals": {"shifts_whose_sign_they_agree_on": 3, "shifts_whose_sign_they_disagree_on": 0, "other_shifts_within_0.1_eV_of_zero_in_one_or_more": 1, "their_mean_span": "0.14 eV, or 26% of the shifts' mean size"}, "structure": {"about": "In Å, with z along the outward normal. The atoms with lines are numbered, and the rest of the species and the slab's nearest atoms follow.", "cell_ang": [[10.788, 0.0, 0.0], [-5.394, 9.343, 0.0], [0.0, 0.0, 24.0]], "atoms": ["Zr1 0.00 0.00 0.00", "N2 0.05 -0.05 2.07", "N3 -0.12 2.08 -0.24", "C4 3.23 -0.36 -0.08", "C -2.92 -0.39 0.16", "N -1.71 -1.15 -0.09", "C -1.97 -2.56 -0.02", "H -3.66 -0.54 -0.64", "H -3.39 -0.67 1.11", "H -2.71 0.69 0.20", "H -2.29 -2.87 0.99", "H -1.09 -3.15 -0.30", "H -2.78 -2.85 -0.72", "C 1.11 2.80 0.01", "C -1.25 2.96 -0.05", "H 1.13 3.23 1.02", "H 1.98 2.15 -0.11", "H 1.24 3.62 -0.71", "H -2.19 2.50 -0.38", "H -1.14 3.88 -0.64", "H -1.36 3.25 1.01", "C -0.85 -0.65 3.02", "C 1.16 0.60 2.75", "H -1.67 -1.17 2.52", "H -1.29 0.09 3.71", "H -0.33 -1.39 3.65", "H 1.85 1.04 2.03", "H 0.82 1.40 3.42", "H 1.73 -0.12 3.36", "C 1.83 -2.28 0.09", "N 1.88 -0.87 -0.23", "H 0.81 -2.66 0.03", "H 2.43 -2.87 -0.62", "H 2.21 -2.47 1.10", "H 3.30 0.69 -0.38", "H 3.57 -0.46 0.96", "H 3.94 -0.92 -0.71", "H 5.43 -6.14 -2.62", "H 2.76 -1.52 -2.62", "H 8.11 -1.50 -2.62", "H 4.09 0.85 -2.61", "H 8.12 3.17 -2.61", "H 6.78 0.85 -2.60", "H 9.49 -3.84 -2.61", "H 1.38 -3.84 -2.60", "H 8.14 -6.17 -2.60", "H 6.77 -3.83 -2.60", "H 5.45 -1.51 -2.60", "H 4.09 -3.82 -2.60", "H 1.43 0.87 -2.58", "H 9.44 0.84 -2.58", "Ru 8.13 -3.06 -3.64", "Ru 4.09 -0.72 -3.64", "Ru 6.78 -5.39 -3.63", "H 0.03 -1.53 -2.58", "Ru 4.08 -5.38 -3.64", "Ru 6.78 -0.72 -3.64", "Ru 2.74 -3.06 -3.64", "Ru 0.04 1.62 -3.59", "Ru 1.39 -0.72 -3.59", "Ru 8.13 1.62 -3.63"]}, "run_times": ["the ground state of a slab in VASP, in PBEsol and then RPBE and then r²SCAN (117 atoms): 1,317 s on 16 vCPUs (AMD EPYC).", "a core hole of a slab in VASP, in PBEsol and then RPBE and then r²SCAN, 4 runs (117 atoms): 1,711 to 2,051 s each on 16 vCPUs (Intel Xeon)."]}